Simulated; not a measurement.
{"step": "CH3C(CH2)CH2* → tmm* + H*", "abbreviations": {"tmm": "trimethylenemethane, C4H6"}, "face": "tetragonal WSi₂(112)", "about": "Part of a network of reactions for the thermal atomic layer deposition of WSi2 on itself. The slab was cut from the crystal at rev-vdW-DF2's lattice (a = 3.226, c = 7.858 Å), and is 8.4 Å thick, with its lowest 57% of atoms held and Si outermost. In rev-vdW-DF2 it had the lowest surface energy of 19 endings of 9 low-index faces that aren't polar, each in its smallest cell, at chemical potentials midway between those of the film's equilibria with its two neighbouring solids. In rev-vdW-DF2's tests of this slab with Cl, CO and an adatom, a finer k-mesh than the energies' moved an energy of adsorption by up to 0.005 eV (0.3%), a wider cell (where the site was the same) by 0.04 eV (2.4%), and more held layers by 0.09 eV (5.5%), where the percentages are of those energies' mean size. Its outer atoms shift off their symmetric places, in patterns that lie within 0.02 eV a cell of one another. The film is taken to be this form of the crystal, though it may grow in another, or be amorphous.", "method": "Plane-wave PAW DFT in our DFT code. rev-vdW-DF2 made the structures and vibrations, from starts that learned potentials proposed, and r²SCAN+rVV10, optB88-vdW and RPBE are single points on those structures. optB88-vdW is close kin to rev-vdW-DF2, so their agreement shows little, and RPBE has no dispersion, so it binds large fragments too weakly. A star marks what is adsorbed. Each fragment is alone in its cell on a clean face, where a film that grows is crowded and rough. Energies are electronic, with no zero-point energy unless they say so. The slab is W24Si60, with its lowest 48 atoms held, in a cell of 1.24 nm² by 25 Å, with a dipole correction. Its k-mesh is 2×2 shifted for structures and 3×3 for energies, which are extrapolated from a Gaussian smearing of 0.2 eV. Each energy had a search for lower electronic states. rev-vdW-DF2's also tested for a magnet, and the other methods have spin only where it found one. Wavenumbers are with the slab held still, so by the reduced mass the stretch of a bond to one of its atoms is too low, by up to about half where that atom is much the lighter. Reactants and products are each at their lowest found, and apart, from runs that aren't among those timed here. Atoms count as bonded within 1.22 times the sum of their covalent radii plus 0.1 Å, and hollows of different stacking aren't told apart.", "search": "The learned potential PET-MAD began 18 scans and 40 guesses with the bonds half made, and refined the lowest, which it also tried at 24 other places. Another learned potential climbed from 32 copies of the lowest tops. DFT tried 3 of the lowest paths, and a lower one may exist. Moves between sites and conformers are taken to be faster than the step. One calculator jumped between all these structures, which is the likely cause of any warning on its trajectory's energy.", "known_errors": ["Against 15 barriers of small molecules on Ru, Rh, Ir and NiAl, derived from measurements (three are those of functionals that match molecular beams, one of them RPBE), the mean absolute error was 0.41 eV (46% of the mean size) in rev-vdW-DF2, 0.50 (55%) in r²SCAN+rVV10, 0.35 (39%) in optB88-vdW and 0.16 (18%) in RPBE. On average rev-vdW-DF2 put the 7 from the gas 0.56 eV (77%) too low, the 5 splittings on the surface 0.29 eV (31%) too low and the 3 recombinations 0.28 eV (22%) too high. In rev-vdW-DF2, 29 differences between them of over 0.2 eV (0.87 on average) were 58% off, and 86% had the right sign. So rev-vdW-DF2 missed our pass mark (0.2 eV and 25%, with differences under 50% off and 85% right in sign). RPBE met it. Trends between faces are barely tested. No measured case had a halogen, a precursor or a large ligand, or was on Mo or a silicide.", "A random 162 steps were searched again on PET-MAD alone, about three times as hard and from another seed. In rev-vdW-DF2 its top was over 0.1 eV lower (about 14% of a typical barrier) in 24, and that much higher in 11. Only 10 of the lower ones were converged saddles that lead to the products, and those were at most 0.5 eV lower.", "As a test of the program alone, VASP made r²SCAN+rVV10 single points on the same structures for 1099 steps of smaller fragments without spin. Its barriers differed from our DFT code's by a mean 0.004 eV (0.6% of their mean size), and by at most 0.03."], "outcome": "The top is a saddle that was converged on DFT's forces, with a negative curvature along its mode. DFT relaxations from its two sides gave the structures before and after it. Those could stop at 0.05 eV/Å, so either may be a shelf and no true minimum.", "top_above_the_reactants_eV": {"rev-vdW-DF2": 1.02, "r²SCAN+rVV10": 1.07, "optB88-vdW": 0.95, "RPBE": 0.97, "range": "0.12 eV, 12% of their mean size (0.12 eV without RPBE)"}, "reaction_energy_eV": {"rev-vdW-DF2": -0.21, "r²SCAN+rVV10": -0.31, "optB88-vdW": -0.27, "RPBE": -0.29, "range": "0.10 eV, 37% of their mean size (0.10 eV without RPBE)", "signs": "agree"}, "rates": {"about": "By transition-state theory, at kT/h over the highest in free energy of the top and the two sides, with no tunnelling, diffusion or count of equivalent paths. Where two fragments meet, a constant is per site, and is to be multiplied by both coverages. The adsorbate's atoms vibrate harmonically on a rigid slab, with imaginary modes and those under 50 cm⁻¹ raised to that, which understates the entropy of what is loosely bound.", "°C": [200, 300, 400], "forward": {"rev-vdW-DF2_zero_point_change_to_the_top_eV": -0.15, "rev-vdW-DF2_prefactor_over_the_top_at_300_°C_per_s": "4.5e+12", "log10_rate_constant_per_s": {"rev-vdW-DF2": [3.3, 5.0, 6.2], "r²SCAN+rVV10": [2.7, 4.5, 5.8], "optB88-vdW": [4.0, 5.6, 6.7], "RPBE": [3.8, 5.4, 6.5], "range": [1.3, 1.1, 0.9], "range_without_RPBE": [1.3, 1.1, 0.9]}}, "backward": {"rev-vdW-DF2_zero_point_change_to_the_top_eV": -0.06, "rev-vdW-DF2_prefactor_over_the_top_at_300_°C_per_s": "2.8e+12", "log10_rate_constant_per_s": {"rev-vdW-DF2": [-0.1, 2.1, 3.7], "r²SCAN+rVV10": [-1.7, 0.8, 2.6], "optB88-vdW": [0.0, 2.2, 3.7], "RPBE": [-0.3, 1.9, 3.5], "range": [1.7, 1.4, 1.1], "range_without_RPBE": [1.7, 1.4, 1.1]}}}, "in_rev-vdW-DF2": {"apart": {"CH3C(CH2)CH2*": "C to 1 Si (×3)", "tmm*": "C to 1 Si (×2)", "H*": "H to 1 Si"}, "along_the_path": {"before": {"eV_against_the_top_on_the_structures_mesh": -0.41, "parting_C8–H10_Å": 1.1, "bonded": "C to 1 Si (×2)"}, "top": {"eV_against_the_top_on_the_structures_mesh": 0.0, "parting_C8–H10_Å": 1.46, "bonded": "C to 1 Si (×2); H to 1 Si"}, "after": {"eV_against_the_top_on_the_structures_mesh": -0.57, "parting_C8–H10_Å": 2.78, "bonded": "C to 1 Si (×2); H to 1 Si"}}, "at_the_top": {"bonds_to_the_slab_Å": {"C1–Si(s)": [1.96], "C5–Si(s)": [1.99], "H10–Si(s)": [1.7]}, "own_bonds_Å": {"C1–C4": 1.49, "C4–C5": 1.48, "C4–C8": 1.4}, "bader_charge_e": -1.24, "bader_charges_e": {"C1": -0.57, "C4": -0.0, "C5": -0.54, "C8": -0.07}, "work_function_eV": {"clean": 4.63, "with_it": 4.09}, "largest_move_of_a_slab_atom_Å": 0.74, "wavenumbers_cm-1": "1007i 131 138 156 288 375 387 432 494 562 625 725 758 800 861 941 1031 1042 1059 1075 1093 1245 1275 1366 1389 1419 1496 2918 2940 2987 3007 3010 3092", "structure_Å": "C1 0.00 0.00 2.04; H2 -0.72 -0.70 2.48; H3 -0.19 1.01 2.43; C4 1.41 -0.42 2.28; C5 2.50 0.54 2.00; H6 2.23 1.57 2.30; H7 3.43 0.25 2.50; C8 1.73 -1.72 2.69; H9 0.92 -2.39 3.00; H10 2.27 -2.50 1.59; H11 2.67 -1.85 3.24; Si(s) -0.35 0.12 0.11; Si(s) 2.96 0.76 0.08; Si(s) 2.74 -3.07 0.06"}}, "run_times": ["a search for a fragment's poses with the learned potential PET-MAD (95 atoms): 545 s on 16 vCPUs (AMD EPYC).", "a search for a step's saddles with the learned potential PET-MAD (95 atoms): 641 s on 16 vCPUs (Intel Xeon).", "rev-vdW-DF2 search for a saddle and its ends in our DFT code, with the learned potential PET-MAD choosing the steps, 2 runs (95 atoms): 723 to 1,142 s each on 16 vCPUs (AMD EPYC, Intel Xeon).", "rev-vdW-DF2 relaxation of a slab in our DFT code (84 atoms): 26 s on 16 vCPUs (AMD EPYC).", "rev-vdW-DF2 single point on a slab in our DFT code, with a search for lower electronic states, 3 runs (84 to 95 atoms): 16 to 656 s each on 16 vCPUs (AMD EPYC, Intel Xeon).", "r²SCAN+rVV10 single point on a slab in our DFT code, with a search for lower electronic states, 2 runs (84 to 95 atoms): 82 to 140 s each on 16 vCPUs (AMD EPYC).", "optB88-vdW single point on a slab in our DFT code, with a search for lower electronic states, 2 runs (84 to 95 atoms): 29 to 40 s each on 16 vCPUs (AMD EPYC).", "RPBE single point on a slab in our DFT code, with a search for lower electronic states, 2 runs (84 to 95 atoms): 19 to 39 s each on 16 vCPUs (AMD EPYC).", "searches for saddles and their ends with a learned potential, and not DFT (95 atoms): 7 s on one shared H100.", "rev-vdW-DF2 force constants of an adsorbate by finite differences in our DFT code, 2 runs (95 atoms): 381 to 526 s each on 16 vCPUs (AMD EPYC, Intel Xeon)."]}